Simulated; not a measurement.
{"formula": "C32H37BrO5", "space_group": "P1", "property": "effective masses", "method": {"name": "r²SCAN+rVV10 without spin–orbit coupling or phonons, as the bare bands' conductivity masses, averaged over each edge's carriers at 300 K", "program": "The DFT code and BoltzTraP2 26.3.1"}, "notes": ["A carrier's mass is the harmonic mean over directions.", "The distance to the next band is the least at one k-point, among the states within 0.1 eV of the edge.", "A density-of-states mass gives the effective density of states at 300 K, and can lie under the conductivity mass where a band isn't parabolic.", "Values are capped at 50 mₑ. A heavier mass is only rough, and the interpolation's noise can make it far too light.", "Coordinates of k are in the reciprocal axes of the conventional cell.", "The remaining notes are on the crystal's structure and ground state.", "In a crystal of molecules, the gap in r²SCAN+rVV10 was typically 35 to 45% narrower than by G₀W₀ in our tests."], "structure": {"cell": {"a": 5.858, "b": 9.603, "c": 12.104, "alpha": 90.29, "beta": 92.13, "gamma": 99.67}, "sites": [["C", "1a", 0, 0, 0], ["C", "1a", -0.0035, 0.4395, 0.2898], ["C", "1a", 0.0624, 0.3604, 0.3773], ["C", "1a", 0.0905, 0.3736, 0.8176], ["C", "1a", 0.1274, 0.4523, 0.1961], ["C", "1a", 0.2365, 0.9736, 0.0363], ["C", "1a", 0.2577, 0.296, 0.3748], ["C", "1a", 0.3229, 0.3875, 0.1909], ["C", "1a", 0.3276, 0.4614, 0.8041], ["C", "1a", 0.3532, 0.9086, 0.9456], ["C", "1a", 0.3693, 0.7715, 0.9424], ["C", "1a", 0.3879, 0.3105, 0.281], ["C", "1a", 0.439, 0.4169, 0.7004], ["C", "1a", 0.4456, 1.002, 0.8548], ["C", "1a", 0.4657, 0.3955, 0.0916], ["C", "1a", 0.4798, 0.7021, 0.8526], ["C", "1a", 0.4957, 0.4616, 0.9037], ["C", "1a", 0.5672, 0.67, 0.4523], ["C", "1a", 0.5721, 0.9449, 0.7695], ["C", "1a", 0.5939, 0.8065, 0.7704], ["C", "1a", 0.6223, 0.8122, 0.5096], ["C", "1a", 0.6473, 0.6063, 0.8999], ["C", "1a", 0.6706, 0.8514, 0.2969], ["C", "1a", 0.6922, 0.044, 0.6867], ["C", "1a", 0.7238, 0.7651, 0.1977], ["C", "1a", 0.7381, 0.7859, 0.4041], ["C", "1a", 0.7821, 0.0063, 0.2887], ["C", "1a", 0.8033, 0.8265, 0.603], ["C", "1a", 0.8868, 0.9794, 0.6382], ["C", "1a", 0.9257, 0.1219, 0.0124], ["C", "1a", 0.9917, 0.7822, 0.4343], ["C", "1a", 0.9982, 0.7558, 0.5593], ["H", "1a", -0.0189, 0.3863, 0.7446], ["H", "1a", 0.028, 0.982, 0.7005], ["H", "1a", 0.0364, 0.2129, 0.05], ["H", "1a", 0.0605, 0.7017, 0.3879], ["H", "1a", 0.0094, 0.4067, 0.8906], ["H", "1a", 0.0962, 0.8845, 0.4157], ["H", "1a", 0.073, 0.5095, 0.1258], ["H", "1a", 0.1062, 0.2625, 0.826], ["H", "1a", 0.1644, 0.7967, 0.601], ["H", "1a", 0.2227, 0.9011, 0.1065], ["H", "1a", 0.2957, 0.7005, 1.0064], ["H", "1a", 0.3064, 0.2356, 0.4445], ["H", "1a", 0.3431, 0.0733, 0.0639], ["H", "1a", 0.3339, 0.4379, 0.628], ["H", "1a", 0.3996, 0.6449, 0.4095], ["H", "1a", 0.4475, 0.3043, 0.704], ["H", "1a", 0.4818, 0.8468, 0.2969], ["H", "1a", 0.4903, 0.8789, 0.5097], ["H", "1a", 0.5401, 0.2607, 0.2758], ["H", "1a", 0.5689, 0.0679, 0.6218], ["H", "1a", 0.591, 0.3738, 0.901], ["H", "1a", 0.6128, 0.4772, 0.6924], ["H", "1a", 0.6263, 0.5806, 0.4914], ["H", "1a", 0.6313, 0.6564, 0.2013], ["H", "1a", 0.6733, 0.8118, 0.1205], ["H", "1a", 0.7213, 0.6417, 0.9813], ["H", "1a", 0.7132, 0.0553, 0.2164], ["H", "1a", 0.7514, 0.0654, 0.3627], ["H", "1a", 0.7596, 0.1448, 0.7279], ["H", "1a", 0.7891, 0.6039, 0.8445], ["H", "1a", 0.7533, 0.1374, 0.9863], ["H", "1a", 0.843, 0.4879, 0.2937], ["H", "1a", 0.9096, 0.7617, 0.196], ["H", "1a", 0.8861, 0.9104, 0.9613], ["H", "1a", 0.9576, 0.0386, 0.5668], ["H", "1a", 0.9694, 0.018, 0.2797], ["H", "1a", 0.9614, 0.6431, 0.5767], ["O", "1a", 0.2959, 0.6077, 0.7942], ["O", "1a", 0.3662, 0.4506, 0.0044], ["O", "1a", 0.4199, 0.1271, 0.8539], ["O", "1a", 0.6516, 0.3559, 0.0899], ["O", "1a", 0.7136, 0.7452, 0.6984], ["Br", "1a", 0.8758, 0.336, 0.5031]], "relaxed_in": "r²SCAN+rVV10", "starting_structure": "a measured one from the Crystallography Open Database"}, "values": {"electron_mass_mₑ": 19, "electron_masses_by_direction_mₑ": {"at 6° from a": 8.5, "at 22° from b": 38, "at 18° from [011]": "over 50"}, "electron_density_of_states_mass_mₑ": 8.7, "effective_density_of_conduction_states_at_300_K_per_cm3": 6.4e+20, "conduction_bottom_at": "zone-boundary point k = (0.5, 0, −0.5)", "distance_to_the_next_conduction_band_eV": 0.05, "hole_mass_mₑ": 33, "hole_masses_by_direction_mₑ": {"at 8° from [110]": 20, "at 20° from [1−10]": 32, "at 4° from the normal to the ab plane": "over 50"}, "hole_density_of_states_mass_mₑ": 11, "effective_density_of_valence_states_at_300_K_per_cm3": 9.2e+20, "valence_top_at": "zone-boundary point k = (0, 0.5, −0.5)", "distance_to_the_next_valence_band_eV": 0.1}, "ground_state": {"method": "r²SCAN+rVV10", "program": "dft", "energy_above_hull_meV_per_atom": 179, "magnetic_order": "none"}, "notes_on_the_results": {"notes": ["Electrons, whose edge lies at the zone-boundary point k = (0.5, 0, −0.5): 8.54 mₑ at 6° from a, 38.4 at 22° from b and 60 at 18° from [011], with a harmonic mean of 18.8. Their density-of-states mass, with all bands and valleys, is 8.68 mₑ. At the edge's own wavevector, the next band lies 0.11 eV higher. Among the states within 0.1 eV of the edge, that vertical distance falls to about 0.05 eV.", "Holes, whose edge lies at the zone-boundary point k = (0, 0.5, −0.5): 20.1 mₑ at 8° from [110], 31.9 at 20° from [1−10] and 110 at 4° from the normal to the ab plane, with a harmonic mean of 33.2. Their density-of-states mass, with all bands and valleys, is 11.0 mₑ. At the edge's own wavevector, the next band lies 0.24 eV lower. Among the states within 0.1 eV of the edge, that vertical distance falls to about 0.10 eV."], "on_the_method": {"known_error": "We have no test on crystals of molecules or on bands as narrow as its electrons' and holes', whose masses depend strongly on the functional, and whose real carriers often hop as small polarons."}}, "run_times": {"this_property": ["r²SCAN+rVV10 single point with band energies, 4 runs (75 atoms, 16 k-points): from 51 s (bands at 43 k-points) to 5.0 min (bands at 320 k-points) on 16 vCPUs (Intel Xeon), summing to 13 min.", "BoltzTraP2, band interpolation and Boltzmann transport (75 atoms, 4 bands, 143 irreducible k-points): 3 s on 4 vCPUs (Intel Xeon).", "Together these used 3.4 vCPU-hours."]}}